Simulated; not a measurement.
{"formula": "C7H10N2O", "space_group": "Pca2_1", "property": "effective masses", "method": {"name": "r²SCAN+rVV10 without spin–orbit coupling or phonons, as the bare bands' conductivity masses, averaged over each edge's carriers at 300 K", "program": "The DFT code and BoltzTraP2 26.3.1"}, "notes": ["A carrier's mass is the harmonic mean over directions.", "The distance to the next band is the least at one k-point, among the states within 0.1 eV of the edge.", "A density-of-states mass gives the effective density of states at 300 K, and can lie under the conductivity mass where a band isn't parabolic.", "Coordinates of k are in the reciprocal axes of the conventional cell.", "The remaining notes are on the crystal's structure and ground state.", "In a crystal of molecules, the gap in r²SCAN+rVV10 was typically 35 to 45% narrower than by G₀W₀ in our tests."], "structure": {"cell": {"a": 8.688, "b": 8.95, "c": 8.445}, "sites": [["C", "4a", -0.0024, 0.114, 0], ["C", "4a", 0.0591, 0.5679, 0.0982], ["C", "4a", 0.0865, 0.0354, 0.8933], ["C", "4a", 0.1283, 0.3346, 0.9565], ["C", "4a", 0.1447, 0.7102, 0.1408], ["C", "4a", 0.2045, 0.1129, 0.8156], ["C", "4a", 0.2257, 0.2622, 0.8461], ["H", "4a", 0.0544, 0.4037, 0.5492], ["H", "4a", 0.0375, 0.5029, 0.2056], ["H", "4a", 0.0953, 0.9409, 0.5632], ["H", "4a", 0.0649, 0.9184, 0.87], ["H", "4a", 0.0676, 0.7838, 0.2066], ["H", "4a", 0.1315, 0.6859, 0.6643], ["H", "4a", 0.1786, 0.7675, 0.0317], ["H", "4a", 0.206, 0.5419, 0.9037], ["H", "4a", 0.1845, 0.3252, 0.2874], ["H", "4a", 0.221, 0.0562, 0.2317], ["O", "4a", 0.2228, 0.6823, 0.735], ["N", "4a", 0.016, 0.2599, 0.0328], ["N", "4a", 0.1511, 0.4811, 0.9889]], "relaxed_in": "r²SCAN+rVV10", "starting_structure": "a measured one from the Crystallography Open Database"}, "values": {"electron_mass_mₑ": 4.2, "electron_masses_by_direction_mₑ": {"along a": 2.2, "along c": 6.7, "along b": 8.8}, "electron_density_of_states_mass_mₑ": 4.2, "effective_density_of_conduction_states_at_300_K_per_cm3": 2.2e+20, "conduction_bottom_at": "zone-boundary point k = (0, 0.5, 0)", "distance_to_the_next_conduction_band_eV": 0.0, "hole_mass_mₑ": 4.1, "hole_masses_by_direction_mₑ": {"along b": 3.1, "along a": 4.2, "along c": 5.9}, "hole_density_of_states_mass_mₑ": 3.6, "effective_density_of_valence_states_at_300_K_per_cm3": 1.7e+20, "valence_top_at": "zone-boundary point k = (0, 0.5, 0)", "distance_to_the_next_valence_band_eV": 0.0}, "ground_state": {"method": "r²SCAN+rVV10", "program": "dft", "energy_above_hull_meV_per_atom": 163, "magnetic_order": "none"}, "notes_on_the_results": {"on_the_method": {"known_error": "We have no test on crystals of molecules or on bands as narrow as its electrons' and holes', whose masses depend strongly on the functional, and whose real carriers often hop as small polarons."}}, "run_times": {"this_property": ["r²SCAN+rVV10 single point with band energies, 6 runs (80 atoms, 3×3×3 k-mesh): from 10 s (bands at 1 k-point) to 2.3 min (bands at 320 k-points) on 16 vCPUs, summing to 7.3 min.", "BoltzTraP2, band interpolation and Boltzmann transport (80 atoms, 8 bands, 286 irreducible k-points): 3 s on 4 vCPUs (AMD EPYC).", "Together these used 1.9 vCPU-hours."]}}